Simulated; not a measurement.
{"formula": "C10H10LiNO3", "space_group": "C2", "property": "Raman spectrum", "method": {"name": "harmonic modes at Γ, from force constants by displacements in r²SCAN+rVV10, and Born charges and Raman tensors by perturbation theory in r²SCAN, with Placzek's formula for a powder's areas at 532 nm and 300 K, off resonance", "program": "The DFT code, with our own scripts for the modes, their symmetries and their areas", "known_error": "In our tests on 40 insulators, half of 110 measured Raman lines were met within 1.4%, and nine in ten within 7%; the line of largest area was the one that is measured strongest in 8 of 10 crystals (whose spectra we took from memory), and no efficiency was set against a measured one."}, "notes": ["Strongest means of largest area. Widths aren't calculated, and a narrow line may stand taller.", "Only a few kinds of bond are examined in naming a mode's motion, so it may also stretch others.", "Polar modes are given at their transverse frequencies, with only the Raman area that is scattered within about 15 cm⁻¹ of those. Their longitudinal and oblique waves scatter at other frequencies, and are left out of the lines, the total and the shares.", "Stability away from Γ wasn't calculated.", "The remaining notes are on the crystal's structure and ground state.", "The gap in r²SCAN+rVV10 is typically 20 to 30% too narrow, by our tests."], "caution": "Some of these results are doubtful; see the notes after them.", "structure": {"cell": {"a": 14.362, "b": 5.045, "c": 13.557, "beta": 112.73}, "sites": [["Li", "4c", 0.1913, 0.0058, 0.01], ["C", "4c", 0.0045, 0.2224, 0.7492], ["C", "4c", 0.0043, 0.3752, 0.1583], ["C", "4c", 0.0959, 0.5121, 0.9105], ["C", "4c", 0.127, 0.7083, 0.626], ["C", "4c", 0.1297, 0.524, 0.549], ["C", "4c", 0.154, 0.6041, 0.2873], ["C", "4c", 0.1943, 0.6949, 0.7305], ["C", "4c", 0.2018, 0.3278, 0.5792], ["C", "4c", 0.2271, 0.8093, 0.3145], ["C", "4c", 0.2297, 0.9953, 0.2347], ["O", "4c", 0.0952, 0.7571, 0.9217], ["O", "4c", 0.166, 0.9824, 0.138], ["O", "4c", 0.1716, 0.3619, 0.9506], ["N", "4c", 0.0844, 0.5733, 0.1921], ["H", "4c", 0.0219, 0.2341, 0.1064], ["H", "4c", 0.0239, 0.3532, 0.6958], ["H", "4c", 0.0637, 0.0756, 0.7824], ["H", "4c", 0.0652, 0.1162, 0.2963], ["H", "4c", 0.0709, 0.8655, 0.6022], ["H", "4c", 0.075, 0.5366, 0.4675], ["H", "4c", 0.0871, 0.7145, 0.1378], ["H", "4c", 0.1556, 0.4659, 0.3493], ["H", "4c", 0.1926, 0.8372, 0.7898], ["H", "4c", 0.2055, 0.1828, 0.5214]], "relaxed_in": "r²SCAN+rVV10", "starting_structure": "a measured one from the Crystallography Open Database"}, "values": {"lines_allowed_by_symmetry": 147, "strongest_line_cm-1": 146, "strongest_line_percent_of_area": 10, "strongest_line_efficiency_1e-9_per_cm_per_sr": 210, "total_efficiency_1e-9_per_cm_per_sr": 2000, "lines": [{"frequency_cm-1": 36, "symmetry": "B", "area_percent_of_strongest": null, "kinetic_energy_and_motion": "C 77%"}, {"frequency_cm-1": 51, "symmetry": "A", "area_percent_of_strongest": 67, "kinetic_energy_and_motion": "C 63%, O 24%; turns C₁₀H₁₀O₃N groups"}, {"frequency_cm-1": 63, "symmetry": "B", "area_percent_of_strongest": 26, "kinetic_energy_and_motion": "C 46%, O 38%"}, {"frequency_cm-1": 73, "symmetry": "A", "area_percent_of_strongest": 3, "kinetic_energy_and_motion": "C 50%, O 35%"}, {"frequency_cm-1": 80, "symmetry": "B", "area_percent_of_strongest": 21, "kinetic_energy_and_motion": "C 56%, O 30%; turns C₁₀H₁₀O₃N groups"}, {"frequency_cm-1": 80, "symmetry": "A", "area_percent_of_strongest": 14, "kinetic_energy_and_motion": "C 49%, O 32%"}, {"frequency_cm-1": 95, "symmetry": "A", "area_percent_of_strongest": 17, "kinetic_energy_and_motion": "C 50%, O 37%"}, {"frequency_cm-1": 109, "symmetry": "A", "area_percent_of_strongest": 33, "kinetic_energy_and_motion": "C 61%, O 30%; turns C₁₀H₁₀O₃N groups"}, {"frequency_cm-1": 115, "symmetry": "B", "area_percent_of_strongest": "<1", "kinetic_energy_and_motion": "C 46%, O 37%; bends C₁₀H₁₀O₃N groups"}, {"frequency_cm-1": 131, "symmetry": "A", "area_percent_of_strongest": 29, "kinetic_energy_and_motion": "O 45%, C 41%; bends C₁₀H₁₀O₃N groups"}, {"frequency_cm-1": 132, "symmetry": "B", "area_percent_of_strongest": 8, "kinetic_energy_and_motion": "O 56%, C 28%; bends C₁₀H₁₀O₃N groups"}, {"frequency_cm-1": 146, "symmetry": "A", "area_percent_of_strongest": 100, "kinetic_energy_and_motion": "C 47%, O 30%; bends C₁₀H₁₀O₃N groups"}, {"frequency_cm-1": 148, "symmetry": "B", "area_percent_of_strongest": 11, "kinetic_energy_and_motion": "C 57%, O 23%; bends C₁₀H₁₀O₃N groups"}, {"frequency_cm-1": 156, "symmetry": "B", "area_percent_of_strongest": 5, "kinetic_energy_and_motion": "C 41%, O 40%; bends C₁₀H₁₀O₃N groups"}, {"frequency_cm-1": 164, "symmetry": "A", "area_percent_of_strongest": 8, "kinetic_energy_and_motion": "C 45%, O 38%; bends C₁₀H₁₀O₃N groups"}, {"frequency_cm-1": 173, "symmetry": "A", "area_percent_of_strongest": 70, "kinetic_energy_and_motion": "C 62%, H 19%, O 16%"}, {"frequency_cm-1": 178, "symmetry": "B", "area_percent_of_strongest": 4, "kinetic_energy_and_motion": "C 42%, O 37%; bends C₁₀H₁₀O₃N groups"}, {"frequency_cm-1": 190, "symmetry": "B", "area_percent_of_strongest": 1, "kinetic_energy_and_motion": "C 52%, O 27%; bends C₁₀H₁₀O₃N groups"}, {"frequency_cm-1": 206, "symmetry": "A", "area_percent_of_strongest": 7, "kinetic_energy_and_motion": "C 47%, O 27%; bends C₁₀H₁₀O₃N groups"}, {"frequency_cm-1": 217, "symmetry": "A", "area_percent_of_strongest": 1, "kinetic_energy_and_motion": "O 44%, C 34%, H 18%; bends C₁₀H₁₀O₃N groups"}, {"frequency_cm-1": 228, "symmetry": "B", "area_percent_of_strongest": 1, "kinetic_energy_and_motion": "C 47%, O 33%, H 16%; bends C₁₀H₁₀O₃N groups"}, {"frequency_cm-1": 249, "symmetry": "A", "area_percent_of_strongest": 5, "kinetic_energy_and_motion": "C 35%, H 31%, O 23%; bends C₁₀H₁₀O₃N groups"}, {"frequency_cm-1": 263, "symmetry": "B", "area_percent_of_strongest": 1, "kinetic_energy_and_motion": "H 39%, C 31%, O 27%; bends C₁₀H₁₀O₃N groups"}, {"frequency_cm-1": 270, "symmetry": "B", "area_percent_of_strongest": 3, "kinetic_energy_and_motion": "C 54%, H 19%; bends C₁₀H₁₀O₃N groups"}, {"frequency_cm-1": 278, "symmetry": "A", "area_percent_of_strongest": 12, "kinetic_energy_and_motion": "C 54%, H 19%; bends C₁₀H₁₀O₃N groups"}, {"frequency_cm-1": 285, "symmetry": "B", "area_percent_of_strongest": 4, "kinetic_energy_and_motion": "H 53%, C 30%; bends C₁₀H₁₀O₃N groups"}, {"frequency_cm-1": 288, "symmetry": "A", "area_percent_of_strongest": 8, "kinetic_energy_and_motion": "H 62%, C 23%; bends C₁₀H₁₀O₃N groups"}, {"frequency_cm-1": 323, "symmetry": "B", "area_percent_of_strongest": 3, "kinetic_energy_and_motion": "C 31%, O 26%, H 20%; bends C₁₀H₁₀O₃N groups"}, {"frequency_cm-1": 329, "symmetry": "A", "area_percent_of_strongest": 11, "kinetic_energy_and_motion": "C 30%, O 26%, H 20%; bends C₁₀H₁₀O₃N groups"}, {"frequency_cm-1": 361, "symmetry": "B", "area_percent_of_strongest": 3, "kinetic_energy_and_motion": "C 61%, H 24%; bends C₁₀H₁₀O₃N groups"}, {"frequency_cm-1": 363, "symmetry": "A", "area_percent_of_strongest": 10, "kinetic_energy_and_motion": "C 34%, Li 28%, O 23%; bends C₁₀H₁₀O₃N groups"}, {"frequency_cm-1": 370, "symmetry": "A", "area_percent_of_strongest": 13, "kinetic_energy_and_motion": "C 49%, H 24%, O 18%; bends C₁₀H₁₀O₃N groups"}, {"frequency_cm-1": 371, "symmetry": "B", "area_percent_of_strongest": 1, "kinetic_energy_and_motion": "O 34%, N 19%, Li 18%; bends C₁₀H₁₀O₃N groups"}, {"frequency_cm-1": 420, "symmetry": "A", "area_percent_of_strongest": "<1", "kinetic_energy_and_motion": "Li 69%"}, {"frequency_cm-1": 438, "symmetry": "A", "area_percent_of_strongest": 1, "kinetic_energy_and_motion": "Li 67%"}, {"frequency_cm-1": 447, "symmetry": "B", "area_percent_of_strongest": "<1", "kinetic_energy_and_motion": "Li 56%, C 22%"}, {"frequency_cm-1": 451, "symmetry": "B", "area_percent_of_strongest": "<1", "kinetic_energy_and_motion": "Li 51%, C 23%, O 19%"}, {"frequency_cm-1": 453, "symmetry": "A", "area_percent_of_strongest": "<1", "kinetic_energy_and_motion": "C 44%, Li 31%, H 17%; bends C₁₀H₁₀O₃N groups"}, {"frequency_cm-1": 462, "symmetry": "B", "area_percent_of_strongest": "<1", "kinetic_energy_and_motion": "C 54%, Li 21%, H 19%; bends C₁₀H₁₀O₃N groups"}, {"frequency_cm-1": 481, "symmetry": "A", "area_percent_of_strongest": "<1", "kinetic_energy_and_motion": "C 46%, Li 23%; bends C₁₀H₁₀O₃N groups"}, {"frequency_cm-1": 485, "symmetry": "B", "area_percent_of_strongest": 1, "kinetic_energy_and_motion": "C 36%, Li 26%, O 17%; bends C₁₀H₁₀O₃N groups"}, {"frequency_cm-1": 491, "symmetry": "A", "area_percent_of_strongest": "<1", "kinetic_energy_and_motion": "C 32%, O 24%, Li 20%; bends C₁₀H₁₀O₃N groups"}, {"frequency_cm-1": 506, "symmetry": "B", "area_percent_of_strongest": 1, "kinetic_energy_and_motion": "O 37%, C 31%, Li 25%; bends C₁₀H₁₀O₃N groups"}, {"frequency_cm-1": 510, "symmetry": "A", "area_percent_of_strongest": 4, "kinetic_energy_and_motion": "C 40%, O 37%; bends C₁₀H₁₀O₃N groups"}, {"frequency_cm-1": 523, "symmetry": "B", "area_percent_of_strongest": "<1", "kinetic_energy_and_motion": "Li 46%, C 22%, O 17%"}, {"frequency_cm-1": 549, "symmetry": "B", "area_percent_of_strongest": "<1", "kinetic_energy_and_motion": "C 65%, H 28%; bends C₁₀H₁₀O₃N groups"}, {"frequency_cm-1": 552, "symmetry": "A", "area_percent_of_strongest": 1, "kinetic_energy_and_motion": "C 65%, H 28%; bends C₁₀H₁₀O₃N groups"}, {"frequency_cm-1": 570, "symmetry": "A", "area_percent_of_strongest": 6, "kinetic_energy_and_motion": "C 50%, O 26%; bends C₁₀H₁₀O₃N groups"}, {"frequency_cm-1": 571, "symmetry": "B", "area_percent_of_strongest": 2, "kinetic_energy_and_motion": "C 48%, O 25%; bends C₁₀H₁₀O₃N groups"}, {"frequency_cm-1": 583, "symmetry": "B", "area_percent_of_strongest": 2, "kinetic_energy_and_motion": "C 68%, O 18%; bends C₁₀H₁₀O₃N groups"}, {"frequency_cm-1": 585, "symmetry": "A", "area_percent_of_strongest": 4, "kinetic_energy_and_motion": "C 70%, O 17%; bends C₁₀H₁₀O₃N groups"}, {"frequency_cm-1": 654, "symmetry": "A", "area_percent_of_strongest": 1, "kinetic_energy_and_motion": "C 60%, O 16%; bends C₁₀H₁₀O₃N groups"}, {"frequency_cm-1": 655, "symmetry": "B", "area_percent_of_strongest": "<1", "kinetic_energy_and_motion": "C 59%, O 20%; bends C₁₀H₁₀O₃N groups"}, {"frequency_cm-1": 664, "symmetry": "B", "area_percent_of_strongest": 1, "kinetic_energy_and_motion": "C 56%, O 25%; bends C₁₀H₁₀O₃N groups"}, {"frequency_cm-1": 665, "symmetry": "A", "area_percent_of_strongest": "<1", "kinetic_energy_and_motion": "C 52%, O 29%; bends C₁₀H₁₀O₃N groups"}, {"frequency_cm-1": 750, "symmetry": "B", "area_percent_of_strongest": "<1", "kinetic_energy_and_motion": "H 54%, C 41%; bends C₁₀H₁₀O₃N groups"}, {"frequency_cm-1": 752, "symmetry": "A", "area_percent_of_strongest": 2, "kinetic_energy_and_motion": "C 48%, H 47%; bends C₁₀H₁₀O₃N groups"}, {"frequency_cm-1": 766, "symmetry": "B", "area_percent_of_strongest": 1, "kinetic_energy_and_motion": "H 46%, C 45%; bends C₁₀H₁₀O₃N groups"}, {"frequency_cm-1": 767, "symmetry": "A", "area_percent_of_strongest": 1, "kinetic_energy_and_motion": "C 51%, H 35%; bends C₁₀H₁₀O₃N groups"}, {"frequency_cm-1": 773, "symmetry": "B", "area_percent_of_strongest": "<1", "kinetic_energy_and_motion": "C 68%, H 24%; bends C₁₀H₁₀O₃N groups"}, {"frequency_cm-1": 776, "symmetry": "A", "area_percent_of_strongest": 1, "kinetic_energy_and_motion": "C 57%, H 39%; bends C₁₀H₁₀O₃N groups"}, {"frequency_cm-1": 793, "symmetry": "B", "area_percent_of_strongest": 8, "kinetic_energy_and_motion": "C 66%, O 17%, H 15%; stretches C–C symmetrically"}, {"frequency_cm-1": 793, "symmetry": "A", "area_percent_of_strongest": 29, "kinetic_energy_and_motion": "C 66%, O 17%, H 15%; stretches C–C symmetrically"}, {"frequency_cm-1": 857, "symmetry": "A", "area_percent_of_strongest": 2, "kinetic_energy_and_motion": "C 39%, O 32%, H 23%"}, {"frequency_cm-1": 860, "symmetry": "B", "area_percent_of_strongest": "<1", "kinetic_energy_and_motion": "C 39%, O 30%, H 24%"}, {"frequency_cm-1": 873, "symmetry": "A", "area_percent_of_strongest": 3, "kinetic_energy_and_motion": "H 59%, C 38%; bends C₁₀H₁₀O₃N groups"}, {"frequency_cm-1": 873, "symmetry": "B", "area_percent_of_strongest": "<1", "kinetic_energy_and_motion": "H 55%, C 41%; bends C₁₀H₁₀O₃N groups"}, {"frequency_cm-1": 897, "symmetry": "A", "area_percent_of_strongest": "<1", "kinetic_energy_and_motion": "H 58%, C 30%; bends C₁₀H₁₀O₃N groups"}, {"frequency_cm-1": 898, "symmetry": "B", "area_percent_of_strongest": 3, "kinetic_energy_and_motion": "H 58%, C 30%; bends C₁₀H₁₀O₃N groups"}, {"frequency_cm-1": 915, "symmetry": "B", "area_percent_of_strongest": "<1", "kinetic_energy_and_motion": "C 76%, H 15%; bends C₁₀H₁₀O₃N groups"}, {"frequency_cm-1": 915, "symmetry": "A", "area_percent_of_strongest": "<1", "kinetic_energy_and_motion": "C 77%; bends C₁₀H₁₀O₃N groups"}, {"frequency_cm-1": 921, "symmetry": "B", "area_percent_of_strongest": 3, "kinetic_energy_and_motion": "C 41%, H 32%"}, {"frequency_cm-1": 922, "symmetry": "A", "area_percent_of_strongest": 9, "kinetic_energy_and_motion": "C 39%, H 33%, N 15%"}, {"frequency_cm-1": 956, "symmetry": "A", "area_percent_of_strongest": "<1", "kinetic_energy_and_motion": "H 74%, C 26%; bends C₁₀H₁₀O₃N groups"}, {"frequency_cm-1": 960, "symmetry": "B", "area_percent_of_strongest": "<1", "kinetic_energy_and_motion": "H 76%, C 23%; bends C₁₀H₁₀O₃N groups"}, {"frequency_cm-1": 992, "symmetry": "B", "area_percent_of_strongest": "<1", "kinetic_energy_and_motion": "H 76%, C 24%; bends C₁₀H₁₀O₃N groups"}, {"frequency_cm-1": 994, "symmetry": "A", "area_percent_of_strongest": 2, "kinetic_energy_and_motion": "H 77%, C 23%; bends C₁₀H₁₀O₃N groups"}, {"frequency_cm-1": 1026, "symmetry": "A", "area_percent_of_strongest": 2, "kinetic_energy_and_motion": "H 82%, C 17%; bends C₁₀H₁₀O₃N groups"}, {"frequency_cm-1": 1029, "symmetry": "B", "area_percent_of_strongest": "<1", "kinetic_energy_and_motion": "H 77%, C 22%; bends C₁₀H₁₀O₃N groups"}, {"frequency_cm-1": 1040, "symmetry": "A", "area_percent_of_strongest": 13, "kinetic_energy_and_motion": "C 59%, H 40%; stretches C–C"}, {"frequency_cm-1": 1042, "symmetry": "B", "area_percent_of_strongest": "<1", "kinetic_energy_and_motion": "C 55%, H 44%; stretches C–C"}, {"frequency_cm-1": 1053, "symmetry": "B", "area_percent_of_strongest": 5, "kinetic_energy_and_motion": "H 56%, C 36%; bends C₁₀H₁₀O₃N groups"}, {"frequency_cm-1": 1058, "symmetry": "A", "area_percent_of_strongest": 2, "kinetic_energy_and_motion": "H 56%, C 38%; bends C₁₀H₁₀O₃N groups"}, {"frequency_cm-1": 1108, "symmetry": "A", "area_percent_of_strongest": 2, "kinetic_energy_and_motion": "H 54%, C 42%; bends C₁₀H₁₀O₃N groups"}, {"frequency_cm-1": 1109, "symmetry": "B", "area_percent_of_strongest": "<1", "kinetic_energy_and_motion": "H 54%, C 42%; bends C₁₀H₁₀O₃N groups"}, {"frequency_cm-1": 1133, "symmetry": "A", "area_percent_of_strongest": 5, "kinetic_energy_and_motion": "C 55%, H 40%"}, {"frequency_cm-1": 1135, "symmetry": "B", "area_percent_of_strongest": 2, "kinetic_energy_and_motion": "C 57%, H 37%"}, {"frequency_cm-1": 1151, "symmetry": "A", "area_percent_of_strongest": "<1", "kinetic_energy_and_motion": "C 51%, H 44%"}, {"frequency_cm-1": 1153, "symmetry": "B", "area_percent_of_strongest": "<1", "kinetic_energy_and_motion": "C 49%, H 47%; bends C₁₀H₁₀O₃N groups"}, {"frequency_cm-1": 1165, "symmetry": "B", "area_percent_of_strongest": 1, "kinetic_energy_and_motion": "H 90%; bends C₁₀H₁₀O₃N groups"}, {"frequency_cm-1": 1176, "symmetry": "A", "area_percent_of_strongest": 3, "kinetic_energy_and_motion": "H 89%; bends C₁₀H₁₀O₃N groups"}, {"frequency_cm-1": 1231, "symmetry": "B", "area_percent_of_strongest": 1, "kinetic_energy_and_motion": "C 53%, H 45%"}, {"frequency_cm-1": 1232, "symmetry": "A", "area_percent_of_strongest": 1, "kinetic_energy_and_motion": "C 52%, H 46%"}, {"frequency_cm-1": 1253, "symmetry": "B", "area_percent_of_strongest": "<1", "kinetic_energy_and_motion": "H 71%, C 28%; bends C₁₀H₁₀O₃N groups"}, {"frequency_cm-1": 1256, "symmetry": "A", "area_percent_of_strongest": "<1", "kinetic_energy_and_motion": "H 68%, C 31%; bends C₁₀H₁₀O₃N groups"}, {"frequency_cm-1": 1276, "symmetry": "B", "area_percent_of_strongest": 9, "kinetic_energy_and_motion": "H 64%, C 30%; bends C₁₀H₁₀O₃N groups"}, {"frequency_cm-1": 1280, "symmetry": "A", "area_percent_of_strongest": 19, "kinetic_energy_and_motion": "H 68%, C 28%; bends C₁₀H₁₀O₃N groups"}, {"frequency_cm-1": 1312, "symmetry": "B", "area_percent_of_strongest": 7, "kinetic_energy_and_motion": "H 65%, C 31%; bends C₁₀H₁₀O₃N groups"}, {"frequency_cm-1": 1316, "symmetry": "A", "area_percent_of_strongest": 12, "kinetic_energy_and_motion": "H 65%, C 31%; bends C₁₀H₁₀O₃N groups"}, {"frequency_cm-1": 1336, "symmetry": "B", "area_percent_of_strongest": 2, "kinetic_energy_and_motion": "H 53%, C 34%; bends C₁₀H₁₀O₃N groups"}, {"frequency_cm-1": 1341, "symmetry": "A", "area_percent_of_strongest": 2, "kinetic_energy_and_motion": "H 55%, C 34%; bends C₁₀H₁₀O₃N groups"}, {"frequency_cm-1": 1374, "symmetry": "B", "area_percent_of_strongest": 2, "kinetic_energy_and_motion": "H 53%, C 41%; bends C₁₀H₁₀O₃N groups"}, {"frequency_cm-1": 1375, "symmetry": "A", "area_percent_of_strongest": 8, "kinetic_energy_and_motion": "H 58%, C 36%; bends C₁₀H₁₀O₃N groups"}, {"frequency_cm-1": 1379, "symmetry": "A", "area_percent_of_strongest": 25, "kinetic_energy_and_motion": "C 75%, H 21%; stretches C–C antisymmetrically"}, {"frequency_cm-1": 1380, "symmetry": "B", "area_percent_of_strongest": 5, "kinetic_energy_and_motion": "C 70%, H 25%; stretches C–C antisymmetrically"}, {"frequency_cm-1": 1396, "symmetry": "A", "area_percent_of_strongest": 15, "kinetic_energy_and_motion": "H 45%, C 42%"}, {"frequency_cm-1": 1396, "symmetry": "B", "area_percent_of_strongest": 4, "kinetic_energy_and_motion": "C 44%, H 43%"}, {"frequency_cm-1": 1415, "symmetry": "B", "area_percent_of_strongest": "<1", "kinetic_energy_and_motion": "C 44%, O 28%, H 27%; stretches C–O symmetrically"}, {"frequency_cm-1": 1419, "symmetry": "A", "area_percent_of_strongest": 4, "kinetic_energy_and_motion": "H 46%, C 38%"}, {"frequency_cm-1": 1420, "symmetry": "B", "area_percent_of_strongest": 2, "kinetic_energy_and_motion": "H 41%, C 40%, N 17%"}, {"frequency_cm-1": 1424, "symmetry": "A", "area_percent_of_strongest": 4, "kinetic_energy_and_motion": "C 48%, O 29%, H 20%; stretches C–O symmetrically"}, {"frequency_cm-1": 1475, "symmetry": "A", "area_percent_of_strongest": 2, "kinetic_energy_and_motion": "H 88%; bends C₁₀H₁₀O₃N groups"}, {"frequency_cm-1": 1477, "symmetry": "B", "area_percent_of_strongest": "<1", "kinetic_energy_and_motion": "H 92%; bends C₁₀H₁₀O₃N groups"}, {"frequency_cm-1": 1490, "symmetry": "A", "area_percent_of_strongest": 1, "kinetic_energy_and_motion": "H 93%; bends C₁₀H₁₀O₃N groups"}, {"frequency_cm-1": 1491, "symmetry": "B", "area_percent_of_strongest": "<1", "kinetic_energy_and_motion": "H 94%; bends C₁₀H₁₀O₃N groups"}, {"frequency_cm-1": 1495, "symmetry": "A", "area_percent_of_strongest": 9, "kinetic_energy_and_motion": "C 60%, H 38%; stretches C–C"}, {"frequency_cm-1": 1495, "symmetry": "B", "area_percent_of_strongest": 2, "kinetic_energy_and_motion": "C 62%, H 35%; stretches C–C"}, {"frequency_cm-1": 1542, "symmetry": "B", "area_percent_of_strongest": 2, "kinetic_energy_and_motion": "C 72%, H 18%"}, {"frequency_cm-1": 1546, "symmetry": "B", "area_percent_of_strongest": 7, "kinetic_energy_and_motion": "C 73%, H 22%; stretches C–C"}, {"frequency_cm-1": 1547, "symmetry": "A", "area_percent_of_strongest": 8, "kinetic_energy_and_motion": "C 66%, H 22%"}, {"frequency_cm-1": 1551, "symmetry": "A", "area_percent_of_strongest": 7, "kinetic_energy_and_motion": "C 77%, H 20%; stretches C–C"}, {"frequency_cm-1": 1636, "symmetry": "A", "area_percent_of_strongest": "<1", "kinetic_energy_and_motion": "C 74%, O 20%; stretches C–O antisymmetrically"}, {"frequency_cm-1": 1637, "symmetry": "B", "area_percent_of_strongest": 1, "kinetic_energy_and_motion": "C 84%; stretches C–C"}, {"frequency_cm-1": 1641, "symmetry": "B", "area_percent_of_strongest": "<1", "kinetic_energy_and_motion": "C 72%, O 23%; stretches C–O antisymmetrically"}, {"frequency_cm-1": 1645, "symmetry": "A", "area_percent_of_strongest": "<1", "kinetic_energy_and_motion": "C 80%"}, {"frequency_cm-1": 1672, "symmetry": "B", "area_percent_of_strongest": 28, "kinetic_energy_and_motion": "C 52%, N 30%, H 18%; stretches C–N antisymmetrically"}, {"frequency_cm-1": 1676, "symmetry": "A", "area_percent_of_strongest": 39, "kinetic_energy_and_motion": "C 54%, N 28%, H 17%; stretches C–N antisymmetrically"}, {"frequency_cm-1": 3013, "symmetry": "B", "area_percent_of_strongest": 3, "kinetic_energy_and_motion": "H 93%; stretches C–H"}, {"frequency_cm-1": 3014, "symmetry": "A", "area_percent_of_strongest": 22, "kinetic_energy_and_motion": "H 93%; stretches C–H"}, {"frequency_cm-1": 3031, "symmetry": "B", "area_percent_of_strongest": 1, "kinetic_energy_and_motion": "H 97%; stretches C–H symmetrically"}, {"frequency_cm-1": 3031, "symmetry": "A", "area_percent_of_strongest": 9, "kinetic_energy_and_motion": "H 96%; stretches C–H symmetrically"}, {"frequency_cm-1": 3100, "symmetry": "B", "area_percent_of_strongest": 1, "kinetic_energy_and_motion": "H 91%; stretches C–H antisymmetrically"}, {"frequency_cm-1": 3100, "symmetry": "A", "area_percent_of_strongest": 2, "kinetic_energy_and_motion": "H 91%; stretches C–H antisymmetrically"}, {"frequency_cm-1": 3128, "symmetry": "A", "area_percent_of_strongest": 6, "kinetic_energy_and_motion": "H 92%; stretches C–H"}, {"frequency_cm-1": 3128, "symmetry": "B", "area_percent_of_strongest": 2, "kinetic_energy_and_motion": "H 92%; stretches C–H"}, {"frequency_cm-1": 3130, "symmetry": "A", "area_percent_of_strongest": 4, "kinetic_energy_and_motion": "H 92%; stretches C–H"}, {"frequency_cm-1": 3130, "symmetry": "B", "area_percent_of_strongest": 2, "kinetic_energy_and_motion": "H 92%; stretches C–H"}, {"frequency_cm-1": 3150, "symmetry": "B", "area_percent_of_strongest": 1, "kinetic_energy_and_motion": "H 92%"}, {"frequency_cm-1": 3151, "symmetry": "A", "area_percent_of_strongest": 2, "kinetic_energy_and_motion": "H 92%"}, {"frequency_cm-1": 3162, "symmetry": "A", "area_percent_of_strongest": 3, "kinetic_energy_and_motion": "H 91%; stretches C–H antisymmetrically"}, {"frequency_cm-1": 3162, "symmetry": "B", "area_percent_of_strongest": 5, "kinetic_energy_and_motion": "H 91%; stretches C–H antisymmetrically"}, {"frequency_cm-1": 3169, "symmetry": "A", "area_percent_of_strongest": 9, "kinetic_energy_and_motion": "H 92%; stretches C–H"}, {"frequency_cm-1": 3169, "symmetry": "B", "area_percent_of_strongest": 5, "kinetic_energy_and_motion": "H 92%; stretches C–H"}, {"frequency_cm-1": 3184, "symmetry": "B", "area_percent_of_strongest": 1, "kinetic_energy_and_motion": "H 92%"}, {"frequency_cm-1": 3184, "symmetry": "A", "area_percent_of_strongest": 1, "kinetic_energy_and_motion": "H 92%"}, {"frequency_cm-1": 3191, "symmetry": "B", "area_percent_of_strongest": "<1", "kinetic_energy_and_motion": "H 92%; stretches C–H"}, {"frequency_cm-1": 3192, "symmetry": "A", "area_percent_of_strongest": 17, "kinetic_energy_and_motion": "H 92%; stretches C–H"}], "optical_modes_by_where_symmetry_allows_them": {"Raman and infrared": "74A + 73B"}, "mean_electronic_permittivity": 2.9}, "ground_state": {"method": "r²SCAN+rVV10", "program": "dft", "energy_above_hull_meV_per_atom": 158, "magnetic_order": "none"}, "notes_on_the_results": {"notes": ["Its lines under 50 cm⁻¹ aren't counted among the strongest, in the shares or in the efficiencies. They lie close to the laser's own line, and their areas go nearly as the inverse square of an unsure frequency. As calculated, and in percent of the strongest line above 50 cm⁻¹, the area is 94 at 36 cm⁻¹.", "The line at 173 cm⁻¹ is 70% as strong as the strongest, so the calculation's error could make them change places.", "In the vibration at 146 cm⁻¹, with the largest move of an atom taken as 0.1 Å, the first-order changes of length include 0.00 to +0.02 Å for Li–O (1.91 to 1.97 Å long, and changing most at 1.94).", "For the three strongest lines above 50 cm⁻¹, the sites with at least 15% of the kinetic energy are: O1 (15%) in the A line at 146 cm⁻¹; C1 (16%) in the A line at 173 cm⁻¹; none in the A line at 51 cm⁻¹. An element's sites are numbered in the structure's order.", "With a least direct gap of only 2.30 eV in r²SCAN+rVV10, the Raman strengths are rough, and in our test a gap of 1.2 eV gave ZnO the wrong strongest line. They grow fast as a gap narrows, so any error in the gap shows in them, and a laser of 2.33 eV that is near the real gap, or above it, gives other strengths, by resonance.", "The remaining notes are on the crystal's structure and ground state.", "Its volume ends 5% smaller than in the measured structure from which it began. The calculation leaves out thermal and zero-point expansion."]}, "run_times": {"this_property": ["r²SCAN+rVV10 finite-difference Γ-point phonons with their ground state (50 atoms, 36 k-points): 24 min on 16 vCPUs (Intel Xeon).", "r²SCAN DFPT permittivity and Born charges with their ground state (50 atoms, 36 k-points, further k-points of its own for the field's response): 29 s on 16 vCPUs (Intel Xeon).", "r²SCAN DFPT Raman tensors and χ⁽²⁾ with their ground state (50 atoms, 50 k-points, further k-points of its own for the field's response): 3.8 min on 16 vCPUs (Intel Xeon).", "Together these used 7.4 vCPU-hours."]}}